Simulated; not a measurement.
{"formula": "ScZr2NiCu2In3", "space_group": "Amm2", "property": "electric field gradients and quadrupole couplings", "method": {"name": "r²SCAN", "program": "our DFT code", "known_error": "In our tests on 74 crystals, none a known magnet or with a U, 83 quadrupole couplings lay typically 10% from the measured ones, but small ones can be far off, and in four salts with nearly degenerate d orbitals Fe's Mössbauer splittings were mostly 1.6 to 3 times too large."}, "notes": ["The gradients are for atoms at rest. Vzz is the tensor's principal value of largest size. A coupling is the size of eQVzz/h, for the isotope's tabulated quadrupole moment Q (Stone, IAEA, INDC(NDS)-0833, 2021). A site's number counts its element's sites in the structure's order.", "Spin–orbit coupling is left out, which can move the gradients at and beside In. In our tests it moved some heavy elements' by next to nothing, and Bi's in Bi₂Se₃ by over half.", "The gradient at Ni is less sure than the known error says. In our repeats of gradients over 0.3 × 10²¹ V/m² that passed our other checks, our DFT code's and VASP's sizes differed by over a quarter at 17 of 48 sites of Ni and 12 of 44 of Ir, against 4% of all others.", "The gradients are those of the magnetic state, whose order, uneven filling of the orbitals or slight distortion can give a site a gradient or an asymmetry that the structure's symmetry forbids. Where it makes a site's atoms differ, the largest is given. An NQR line leaves out the hyperfine field of that order, which would split it."], "caution": "Some of these results are doubtful; see the notes after them.", "structure": {"cell": {"a": 3.57, "b": 12.537, "c": 7.284}, "sites": [["Sc", "2a", 0, 0, 0], ["Zr", "4d", 0, 0.199, 0.4038], ["Ni", "2a", 0, 0, 0.5973], ["Cu", "4e", 0.5, 0.1665, 0.1005], ["In", "2b", 0.5, 0, 0.3371], ["In", "4e", 0.5, 0.1311, 0.7329]], "relaxed_in": "r²SCAN", "starting_structure": "a calculated one from the Open Quantum Materials Database"}, "values": {"sites": {"Sc": {"Vzz_1e21_V_per_m2": -1.14, "asymmetry": 0.46, "isotope": "45Sc", "quadrupole_coupling_size_MHz": 6.08, "highest_NQR_line_MHz": 1.27}, "Zr": {"Vzz_1e21_V_per_m2": 2.94, "asymmetry": 0.23, "isotope": "91Zr", "quadrupole_coupling_size_MHz": 12.5, "highest_NQR_line_MHz": 3.71}, "Ni": {"Vzz_1e21_V_per_m2": 1.84, "asymmetry": 0.02, "isotope": "61Ni", "quadrupole_coupling_size_MHz": 7.19, "highest_NQR_line_MHz": 3.6}, "Cu": {"Vzz_1e21_V_per_m2": -1.51, "asymmetry": 0.36, "Vzz_axis": "at 35° to its shortest bond (to In)", "isotope": "63Cu", "quadrupole_coupling_size_MHz": 8.02, "highest_NQR_line_MHz": 4.1}, "In1": {"Vzz_1e21_V_per_m2": -6.32, "asymmetry": 0.31, "isotope": "115In", "quadrupole_coupling_size_MHz": 118, "highest_NQR_line_MHz": 19.5}, "In2": {"Vzz_1e21_V_per_m2": 4.51, "asymmetry": 0.79, "isotope": "115In", "quadrupole_coupling_size_MHz": 84.2, "highest_NQR_line_MHz": 13.3}}}, "ground_state": {"method": "r²SCAN", "program": "our DFT code", "energy_above_hull_meV_per_atom": 20, "magnetic_order": "ferromagnetic", "kind_of_order_is_decided_in_this_method": false}, "notes_on_the_results": {"notes": ["By Löwdin's projections, Cu's d orbitals hold 9.66 electrons, and dxy + dx²−y² − (dxz + dyz)/2 − dz² is +0.01, with z along the axis of Vzz. These counts move charge from anions to cations, so they compare only between sites with like neighbours, and to about 0.03 electron. A positive imbalance makes Vzz more positive, but uneven p orbitals, which aren't counted, often outweigh it.", "At Sc, Zr, Ni, In1 and In2, a coarser mesh of k-points may change the gradient by up to a quarter, or by 0.04 × 10²¹ V/m² where it is small.", "The remaining notes are on the crystal's structure and ground state.", "The magnetic order is undecided, since the lowest states are too close to rank with confidence. DFT often gives a metal weak moments that the real one lacks, so this one's may not be real."]}, "run_times": {"this_property": ["Our DFT code, r²SCAN single point with electric field gradients, 2 runs (9 atoms, spin-polarised): 96 s (1,176 k-points) and 2.8 min (2,496 k-points) on 16 vCPUs (AMD EPYC).", "Our DFT code, r²SCAN single point (9 atoms, 540 k-points, spin-polarised): 51 s on 16 vCPUs (AMD EPYC).", "Together these used 85 vCPU-minutes."]}}